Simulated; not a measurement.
{"material": "amorphous Nd₂O₃ on Si", "family": "amorphous insulators on silicon, germanium and other cubic channels", "design": {"channel": "Si", "host": "Nd", "guest": null, "share": 0.5, "nitrogen": 0}, "what": "one periodic stack of amorphous Nd₂O₃ and Si(001), with two interfaces", "formula": "Nd42O79Si88", "method": "A stack is periodic, with two abrupt interfaces on Si(001), and has no native oxide, interlayer, hydrogen or fixed charge. The insulator has just enough extra anions to take the electrons of the faces' cut bonds. The insulator was melted and quenched between the faces by the learned potential PET-MAD, with every mass set to 25 u, under restraints that keep the channel whole, its back bonds free of anions, the anions apart and the film unpolarised. Then r²SCAN relaxed it for up to about eight steps at one k-point, with the channel's inner planes held, and lined up the two sides by the potentials at their atoms. The insulator's edges are medians over 6 cells of the glass alone, which PET-MAD quenched and r²SCAN relaxed. They are from PBE0 with 1/ε∞ of exact exchange, in one snapshot of PET-MAD's zero-point and 300 K vibrations. The channel's edges are HSE06's at r²SCAN's lattice, with the valence edge raised as spin–orbit coupling raises r²SCAN's. The code is our DFT code, but for the channel's lattice and spin–orbit shift and the glass's ε∞, which are VASP's.", "check_against_measurements": {"summary": "This method failed its check, against internal photoemission from one group on 12 channels and photoemission from seven groups on silicon. Between channels, a change in the insulator's conduction edge over the channel's valence edge was 0.68 eV off (root mean square), where 0.5 was allowed and predicting no change gives 0.70. A change of insulator was 0.69 eV off for electrons, against 0.64, and 0.87 for holes, against 0.92. Without silica, both were about twice as far off as predicting no change. Against internal photoemission, the conduction edges of insulators other than silica lay 0.5 eV too low on silicon, on average, and 0.5 eV too high on germanium. Barriers for holes were 0.7 eV too high on average, and Al₂O₃'s and HfO₂'s on silicon 0.9 to 2.3 eV too high. Nine of the alloy channels weren't compared, SiGe among them. The channel's gap, which the barrier for electrons subtracts, is unchecked, as are the density, the permittivity and the bonds.", "properties": {}}, "known_limit": "Where our DFT code holds a lanthanide's 4f shell in the core, it uses pslibrary's PAW files with an added f projector. That projector was set by agreement with VASP, so a repeat in VASP isn't wholly independent.", "caveats": ["The potential feels no long-range field, and it sets where the ions near the interface end up, and so the interface's dipole. Melting eight pairs again in r²SCAN moved their mean barriers by up to 0.7 eV, and the standard errors leave that out.", "A stack has a gap if r²SCAN gives it over 0.3 eV at its one k-point. The others are averaged in, and the mean is unsound if they are the majority.", "The learned potential treated Nd as La. DFT has Nd with its 4f shell in the core, so the edges leave out any 4f levels.", "By our own rule, a cell is partly crystallised if its cations' strongest Bragg peak is over half a perfect crystal's. Glassy ones have 0.15 to 0.4 of it, and some lie between.", "The hybrid's gaps of these glasses can miss those of real films by about 2 eV either way. Silica's is 9.9 eV against a measured 8.9 (Afanas'ev and Stesmans, 2000)."], "this_stack": {"electron_barrier_ev": 1.223, "hole_barrier_ev": 2.612, "r2scan_gap_at_one_k_point_ev": 1.016}, "mean_of_all_stacks": {"electron_barrier_ev": 1.434, "hole_barrier_ev": 2.401, "percent_with_a_gap": 100.0}, "partly_crystallised": false, "strongest_bragg_peak_of_the_cations": 0.283, "mean_atom_of_the_channel_faces": {"bonds_to_insulator_anions": 2.0, "bonds_to_insulator_cations": 0.0, "bonds_along_the_face": 0.0, "share_with_under_four_bonds": 0.0}, "largest_force_left_ev_angstrom": 0.567, "quench_ps": 14.1, "structure_from_learned_potential": {"lattice_angstrom": [[10.88, 0.0, 0.0], [0.0, 10.88, 0.0], [0.0, 0.0, 33.059]], "sites_fractional": [["Si", 0.9826, 0.9829, 0.412], ["Si", 0.2774, 0.2701, 0.4175], ["Si", 0.0208, 0.5221, 0.4147], ["Si", 0.227, 0.729, 0.4127], ["Si", 0.5122, 0.0311, 0.4095], ["Si", 0.7215, 0.2388, 0.4122], ["Si", 0.4761, 0.4853, 0.4132], ["Si", 0.7726, 0.7745, 0.412], ["Si", 0.1281, 0.3746, 0.3752], ["Si", 0.3723, 0.1353, 0.3695], ["Si", 0.1233, 0.8734, 0.3712], ["Si", 0.3695, 0.6238, 0.3712], ["Si", 0.6191, 0.3799, 0.3705], ["Si", 0.8739, 0.1309, 0.3734], ["Si", 0.6217, 0.877, 0.3722], ["Si", 0.8782, 0.6275, 0.372], ["Si", 0.0019, 0.2525, 0.3317], ["Si", 0.2497, 0.0007, 0.3302], ["Si", 0.9999, 0.7504, 0.3289], ["Si", 0.2472, 0.4972, 0.3299], ["Si", 0.5004, 0.2533, 0.328], ["Si", 0.7507, 0.0023, 0.3305], ["Si", 0.4984, 0.7494, 0.3305], ["Si", 0.7509, 0.5022, 0.3304], ["Si", 0.125, 0.125, 0.288], ["Si", 0.375, 0.375, 0.288], ["Si", 0.125, 0.625, 0.288], ["Si", 0.375, 0.875, 0.288], ["Si", 0.625, 0.125, 0.288], ["Si", 0.875, 0.375, 0.288], ["Si", 0.625, 0.625, 0.288], ["Si", 0.875, 0.875, 0.288], ["Si", 0.0, 0.0, 0.2468], ["Si", 0.25, 0.25, 0.2468], ["Si", 0.0, 0.5, 0.2468], ["Si", 0.25, 0.75, 0.2468], ["Si", 0.5, 0.0, 0.2468], ["Si", 0.75, 0.25, 0.2468], ["Si", 0.5, 0.5, 0.2468], ["Si", 0.75, 0.75, 0.2468], ["Si", 0.125, 0.375, 0.2057], ["Si", 0.375, 0.125, 0.2057], ["Si", 0.125, 0.875, 0.2057], ["Si", 0.375, 0.625, 0.2057], ["Si", 0.625, 0.375, 0.2057], ["Si", 0.875, 0.125, 0.2057], ["Si", 0.625, 0.875, 0.2057], ["Si", 0.875, 0.625, 0.2057], ["Si", 0.0, 0.25, 0.1645], ["Si", 0.25, 0.0, 0.1645], ["Si", 0.0, 0.75, 0.1645], ["Si", 0.25, 0.5, 0.1645], ["Si", 0.5, 0.25, 0.1645], ["Si", 0.75, 0.0, 0.1645], ["Si", 0.5, 0.75, 0.1645], ["Si", 0.75, 0.5, 0.1645], ["Si", 0.125, 0.125, 0.1234], ["Si", 0.375, 0.375, 0.1234], ["Si", 0.125, 0.625, 0.1234], ["Si", 0.375, 0.875, 0.1234], ["Si", 0.625, 0.125, 0.1234], ["Si", 0.875, 0.375, 0.1234], ["Si", 0.625, 0.625, 0.1234], ["Si", 0.875, 0.875, 0.1234], ["Si", 0.0002, 1.0, 0.0806], ["Si", 0.2529, 0.2458, 0.0833], ["Si", 0.0011, 0.4972, 0.0821], ["Si", 0.2519, 0.7496, 0.0814], ["Si", 0.5013, 0.9971, 0.0811], ["Si", 0.753, 0.2474, 0.0808], ["Si", 0.5026, 0.4987, 0.0846], ["Si", 0.7497, 0.7488, 0.0829], ["Si", 0.1305, 0.3709, 0.0426], ["Si", 0.3737, 0.1208, 0.0407], ["Si", 0.124, 0.8695, 0.0394], ["Si", 0.3876, 0.6258, 0.043], ["Si", 0.6199, 0.3729, 0.043], ["Si", 0.8805, 0.1288, 0.0364], ["Si", 0.6253, 0.8687, 0.0397], ["Si", 0.869, 0.6178, 0.0425], ["Si", 0.0359, 0.2381, 0.9955], ["Si", 0.2305, 0.0153, 0.9994], ["Si", 0.9769, 0.7535, 0.0015], ["Si", 0.282, 0.4782, 0.007], ["Si", 0.4828, 0.2651, 0.0013], ["Si", 0.7738, 0.9697, 0.0007], ["Si", 0.5255, 0.7214, 0.9969], ["Si", 0.7266, 0.5093, 0.0019], ["O", 0.2841, 0.7899, 0.4531], ["Nd", 0.1073, 0.4721, 0.5193], ["O", 0.8055, 0.6623, 0.891], ["O", 0.7759, 0.1535, 0.5332], ["O", 0.362, 0.7087, 0.7891], ["O", 0.8537, 0.616, 0.7417], ["O", 0.36, 0.0338, 0.8806], ["O", 0.5313, 0.5537, 0.4526], ["O", 0.1673, 0.0247, 0.5496], ["O", 0.622, 0.1269, 0.4257], ["O", 0.4445, 0.994, 0.4514], ["O", 0.1923, 0.0182, 0.8165], ["O", 0.8287, 0.8826, 0.5631], ["Nd", 0.0497, 0.3805, 0.6437], ["O", 0.4819, 0.164, 0.569], ["Nd", 0.3935, 0.9003, 0.8249], ["O", 0.6021, 0.6707, 0.5332], ["O", 0.3904, 0.867, 0.528], ["Nd", 0.2453, 0.2314, 0.7943], ["O", 0.8819, 0.5088, 0.5359], ["O", 0.3728, 0.366, 0.9873], ["Nd", 0.2634, 0.3868, 0.9137], ["O", 0.6275, 0.5828, 0.8234], ["O", 0.4712, 0.7674, 0.9538], ["Nd", 0.2281, 0.7406, 0.931], ["Nd", 0.6807, 0.9234, 0.7142], ["Nd", 0.5822, 0.1847, 0.5045], ["Nd", 0.9255, 0.266, 0.8332], ["O", 0.1327, 0.1243, 0.9835], ["O", 0.0876, 0.8666, 0.8965], ["O", 0.3015, 0.9504, 0.6326], ["Nd", 0.7816, 0.2113, 0.9334], ["Nd", 0.9111, 0.684, 0.5753], ["O", 0.0516, 0.149, 0.6616], ["Nd", 0.9562, 0.7487, 0.682], ["O", 0.643, 0.7147, 0.6958], ["O", 0.3085, 0.4058, 0.5481], ["Nd", 0.9411, 0.0161, 0.6125], ["O", 0.3486, 0.217, 0.7281], ["Nd", 0.3293, 0.4242, 0.7008], ["O", 0.2321, 0.4463, 0.7709], ["Nd", 0.7074, 0.0064, 0.8255], ["O", 0.8334, 0.0026, 0.7622], ["Nd", 0.5071, 0.0029, 0.9261], ["O", 0.143, 0.5509, 0.893], ["O", 0.0254, 0.2364, 0.7674], ["Nd", 0.011, 0.4627, 0.7495], ["Nd", 0.8372, 0.6462, 0.8152], ["O", 0.3448, 0.7338, 0.872], ["Nd", 0.5628, 0.2413, 0.7513], ["O", 0.1255, 0.5435, 0.6941], ["Nd", 0.2395, 0.9983, 0.4821], ["O", 0.6636, 0.1375, 0.7008], ["O", 0.0931, 0.8956, 0.7207], ["Nd", 0.5797, 0.8616, 0.5658], ["O", 0.0051, 0.2997, 0.9521], ["O", 0.8615, 0.9381, 0.674], ["O", 0.0312, 0.0154, 0.4573], ["O", 0.008, 0.6978, 0.9572], ["Nd", 0.8375, 0.9757, 0.5009], ["O", 0.4536, 0.2244, 0.8118], ["O", 0.7291, 0.7275, 0.4563], ["O", 0.8073, 0.1829, 0.6238], ["Nd", 0.8957, 0.1528, 0.7105], ["Nd", 0.7227, 0.5028, 0.6776], ["O", 0.3926, 0.6263, 0.7038], ["Nd", 0.5054, 0.7794, 0.4727], ["O", 0.3635, 0.8931, 0.7167], ["O", 0.9171, 0.0934, 0.8833], ["O", 0.6306, 0.4103, 0.6199], ["O", 0.5568, 0.4378, 0.7272], ["O", 0.242, 0.2061, 0.46], ["Nd", 0.5884, 0.3268, 0.8539], ["O", 0.7293, 0.0003, 0.9547], ["O", 0.8682, 0.8871, 0.425], ["Nd", 0.2314, 0.7297, 0.7338], ["O", 0.8815, 0.8674, 0.9897], ["Nd", 0.8825, 0.8613, 0.9064], ["O", 0.5859, 0.8898, 0.781], ["O", 0.1282, 0.6233, 0.4286], ["O", 0.233, 0.5412, 0.966], ["O", 0.5473, 0.2096, 0.9615], ["Nd", 0.5444, 0.6437, 0.7582], ["Nd", 0.7428, 0.5114, 0.4794], ["Nd", 0.4526, 0.7944, 0.6597], ["O", 0.6354, 0.3852, 0.5289], ["O", 0.8629, 0.8564, 0.8352], ["O", 0.4223, 0.703, 0.5984], ["Nd", 0.2688, 0.2198, 0.5776], ["O", 0.7232, 0.234, 0.8039], ["Nd", 0.235, 0.827, 0.5768], ["O", 0.7432, 0.2989, 0.4562], ["Nd", 0.8075, 0.3328, 0.5697], ["O", 0.7992, 0.3572, 0.8834], ["O", 0.1067, 0.655, 0.55], ["Nd", 0.2379, 0.0488, 0.6887], ["Nd", 0.9332, 0.5105, 0.9149], ["O", 0.0495, 0.335, 0.575], ["O", 0.0326, 0.8163, 0.6205], ["O", 0.3822, 0.3756, 0.4292], ["Nd", 0.0212, 0.9215, 0.789], ["O", 0.427, 0.4628, 0.8824], ["O", 0.9656, 0.4791, 0.8236], ["Nd", 0.4947, 0.5088, 0.5668], ["O", 0.0833, 0.7109, 0.7912], ["O", 0.6357, 0.1402, 0.885], ["Nd", 0.6026, 0.16, 0.6308], ["O", 0.8926, 0.3665, 0.6966], ["Nd", 0.2172, 0.5877, 0.8284], ["Nd", 0.1549, 0.0648, 0.8912], ["O", 0.6297, 0.616, 0.9843], ["O", 0.7863, 0.4366, 0.9646], ["O", 0.159, 0.2713, 0.8622], ["O", 0.2822, 0.9584, 0.9576], ["O", 0.888, 0.5798, 0.6377], ["O", 0.6344, 0.9539, 0.5048], ["O", 0.5792, 0.8725, 0.8717], ["Nd", 0.5547, 0.6614, 0.8859], ["O", 0.9644, 0.4769, 0.4573], ["O", 0.5949, 0.9473, 0.6361], ["O", 0.2594, 0.3159, 0.6426]]}, "structure_after_r2scan": {"lattice_angstrom": [[10.88, 0.0, 0.0], [0.0, 10.88, 0.0], [0.0, 0.0, 33.059]], "sites_fractional": [["Si", 0.9836, 0.9791, 0.4138], ["Si", 0.2814, 0.2667, 0.4162], ["Si", 0.0221, 0.5249, 0.4176], ["Si", 0.2305, 0.731, 0.4111], ["Si", 0.5156, 0.0311, 0.4101], ["Si", 0.7204, 0.2446, 0.4121], ["Si", 0.4771, 0.4855, 0.4121], ["Si", 0.7722, 0.7729, 0.4121], ["Si", 0.1267, 0.3745, 0.377], ["Si", 0.3761, 0.1333, 0.3687], ["Si", 0.123, 0.8748, 0.3709], ["Si", 0.3704, 0.6235, 0.3701], ["Si", 0.6188, 0.3806, 0.3692], ["Si", 0.8759, 0.1317, 0.3754], ["Si", 0.6233, 0.8772, 0.3723], ["Si", 0.8797, 0.6263, 0.3729], ["Si", 0.0022, 0.2525, 0.3322], ["Si", 0.2502, 0.001, 0.3299], ["Si", 0.9999, 0.7496, 0.329], ["Si", 0.2458, 0.4957, 0.3302], ["Si", 0.5012, 0.2531, 0.3273], ["Si", 0.7527, 0.0035, 0.331], ["Si", 0.4994, 0.7501, 0.3302], ["Si", 0.7521, 0.503, 0.3302], ["Si", 0.125, 0.125, 0.288], ["Si", 0.375, 0.375, 0.288], ["Si", 0.125, 0.625, 0.288], ["Si", 0.375, 0.875, 0.288], ["Si", 0.625, 0.125, 0.288], ["Si", 0.875, 0.375, 0.288], ["Si", 0.625, 0.625, 0.288], ["Si", 0.875, 0.875, 0.288], ["Si", 0.0, 0.0, 0.2468], ["Si", 0.25, 0.25, 0.2468], ["Si", 0.0, 0.5, 0.2468], ["Si", 0.25, 0.75, 0.2468], ["Si", 0.5, 0.0, 0.2468], ["Si", 0.75, 0.25, 0.2468], ["Si", 0.5, 0.5, 0.2468], ["Si", 0.75, 0.75, 0.2468], ["Si", 0.125, 0.375, 0.2057], ["Si", 0.375, 0.125, 0.2057], ["Si", 0.125, 0.875, 0.2057], ["Si", 0.375, 0.625, 0.2057], ["Si", 0.625, 0.375, 0.2057], ["Si", 0.875, 0.125, 0.2057], ["Si", 0.625, 0.875, 0.2057], ["Si", 0.875, 0.625, 0.2057], ["Si", 0.0, 0.25, 0.1645], ["Si", 0.25, 0.0, 0.1645], ["Si", 0.0, 0.75, 0.1645], ["Si", 0.25, 0.5, 0.1645], ["Si", 0.5, 0.25, 0.1645], ["Si", 0.75, 0.0, 0.1645], ["Si", 0.5, 0.75, 0.1645], ["Si", 0.75, 0.5, 0.1645], ["Si", 0.125, 0.125, 0.1234], ["Si", 0.375, 0.375, 0.1234], ["Si", 0.125, 0.625, 0.1234], ["Si", 0.375, 0.875, 0.1234], ["Si", 0.625, 0.125, 0.1234], ["Si", 0.875, 0.375, 0.1234], ["Si", 0.625, 0.625, 0.1234], ["Si", 0.875, 0.875, 0.1234], ["Si", 0.0014, 0.9976, 0.0801], ["Si", 0.2519, 0.2458, 0.0823], ["Si", 0.002, 0.4958, 0.0811], ["Si", 0.2525, 0.7485, 0.0806], ["Si", 0.5018, 0.9963, 0.0802], ["Si", 0.7534, 0.2464, 0.0802], ["Si", 0.5026, 0.4989, 0.0841], ["Si", 0.7503, 0.7482, 0.0819], ["Si", 0.1298, 0.369, 0.0398], ["Si", 0.3719, 0.1186, 0.0396], ["Si", 0.1248, 0.8681, 0.0376], ["Si", 0.3867, 0.6236, 0.0413], ["Si", 0.6192, 0.372, 0.0424], ["Si", 0.8803, 0.1239, 0.0354], ["Si", 0.6264, 0.8687, 0.0375], ["Si", 0.8696, 0.6163, 0.041], ["Si", 0.0325, 0.2308, 0.9937], ["Si", 0.2307, 0.0134, 0.9963], ["Si", 0.9785, 0.7509, 0.9992], ["Si", 0.2847, 0.4738, 0.004], ["Si", 0.4832, 0.2614, 0.0006], ["Si", 0.7768, 0.9668, 0.9969], ["Si", 0.5253, 0.7206, 0.995], ["Si", 0.7244, 0.5085, 0.0004], ["O", 0.2935, 0.7919, 0.4506], ["Nd", 0.0966, 0.4714, 0.5286], ["O", 0.812, 0.6543, 0.8904], ["O", 0.7878, 0.1503, 0.5287], ["O", 0.3609, 0.7054, 0.7877], ["O", 0.8565, 0.6002, 0.7423], ["O", 0.3653, 0.0393, 0.8785], ["O", 0.5339, 0.5561, 0.4508], ["O", 0.1946, 0.0233, 0.5488], ["O", 0.6221, 0.1316, 0.4261], ["O", 0.4508, 0.991, 0.4521], ["O", 0.1952, 0.0166, 0.8166], ["O", 0.8336, 0.8712, 0.5653], ["Nd", 0.052, 0.3269, 0.6467], ["O", 0.4925, 0.1578, 0.5692], ["Nd", 0.3953, 0.8995, 0.8258], ["O", 0.6012, 0.6579, 0.5309], ["O", 0.3952, 0.8566, 0.5279], ["Nd", 0.2428, 0.2298, 0.7963], ["O", 0.8768, 0.5117, 0.5417], ["O", 0.3743, 0.3605, 0.9838], ["Nd", 0.2771, 0.3934, 0.91], ["O", 0.6289, 0.5767, 0.822], ["O", 0.4733, 0.7681, 0.9513], ["Nd", 0.2319, 0.7355, 0.9277], ["Nd", 0.657, 0.925, 0.7237], ["Nd", 0.5964, 0.1753, 0.5047], ["Nd", 0.9315, 0.2643, 0.8345], ["O", 0.1329, 0.1217, 0.9794], ["O", 0.0935, 0.859, 0.8927], ["O", 0.3031, 0.9301, 0.6349], ["Nd", 0.7698, 0.2198, 0.9342], ["Nd", 0.9178, 0.6826, 0.584], ["O", 0.0375, 0.123, 0.6667], ["Nd", 0.931, 0.7577, 0.6902], ["O", 0.6256, 0.7175, 0.7078], ["O", 0.3058, 0.4012, 0.5522], ["Nd", 0.9223, 0.9977, 0.6199], ["O", 0.3393, 0.1991, 0.7321], ["Nd", 0.3197, 0.4034, 0.7023], ["O", 0.2255, 0.4405, 0.771], ["Nd", 0.7158, 0.0137, 0.8303], ["O", 0.8277, 0.9867, 0.7644], ["Nd", 0.5108, 0.0021, 0.9237], ["O", 0.1481, 0.547, 0.8905], ["O", 0.0177, 0.2305, 0.7684], ["Nd", 0.0068, 0.4453, 0.7475], ["Nd", 0.8372, 0.6353, 0.815], ["O", 0.3509, 0.7269, 0.8707], ["Nd", 0.55, 0.2239, 0.7557], ["O", 0.1258, 0.4772, 0.6904], ["Nd", 0.2483, 0.9918, 0.4818], ["O", 0.654, 0.1294, 0.7028], ["O", 0.0903, 0.8959, 0.724], ["Nd", 0.5809, 0.8469, 0.5657], ["O", 0.9876, 0.2883, 0.9509], ["O", 0.836, 0.9376, 0.6794], ["O", 0.0369, 0.0018, 0.4593], ["O", 0.014, 0.6929, 0.9552], ["Nd", 0.8426, 0.965, 0.5039], ["O", 0.4422, 0.2724, 0.813], ["O", 0.7274, 0.7217, 0.4556], ["O", 0.7981, 0.1727, 0.6213], ["Nd", 0.8823, 0.1386, 0.7162], ["Nd", 0.7246, 0.4847, 0.6797], ["O", 0.3763, 0.6125, 0.7015], ["Nd", 0.5094, 0.7761, 0.4735], ["O", 0.368, 0.8889, 0.7169], ["O", 0.921, 0.0755, 0.8715], ["O", 0.6365, 0.4081, 0.6193], ["O", 0.5481, 0.4169, 0.7258], ["O", 0.2511, 0.1928, 0.4573], ["Nd", 0.5994, 0.3388, 0.8524], ["O", 0.7374, 0.0017, 0.9503], ["O", 0.866, 0.8865, 0.4261], ["Nd", 0.2361, 0.7363, 0.7342], ["O", 0.8823, 0.8623, 0.9851], ["Nd", 0.8909, 0.852, 0.9033], ["O", 0.562, 0.9639, 0.7851], ["O", 0.1296, 0.6289, 0.4269], ["O", 0.2395, 0.5384, 0.9627], ["O", 0.5533, 0.2011, 0.9623], ["Nd", 0.5273, 0.6072, 0.757], ["Nd", 0.7394, 0.516, 0.4849], ["Nd", 0.4549, 0.785, 0.6612], ["O", 0.6335, 0.3788, 0.5292], ["O", 0.8587, 0.8406, 0.8338], ["O", 0.432, 0.7005, 0.5985], ["Nd", 0.2865, 0.2057, 0.5773], ["O", 0.7235, 0.2304, 0.8027], ["Nd", 0.2462, 0.8239, 0.5779], ["O", 0.7375, 0.3137, 0.4547], ["Nd", 0.8017, 0.3265, 0.5706], ["O", 0.8082, 0.3581, 0.8828], ["O", 0.111, 0.657, 0.5569], ["Nd", 0.2355, 0.0406, 0.6888], ["Nd", 0.9372, 0.5065, 0.9155], ["O", 0.0335, 0.333, 0.5785], ["O", 0.0248, 0.8128, 0.6296], ["O", 0.3826, 0.3756, 0.4274], ["Nd", 0.02, 0.9175, 0.7928], ["O", 0.4545, 0.4655, 0.8877], ["O", 0.9764, 0.4775, 0.821], ["Nd", 0.4982, 0.5007, 0.5679], ["O", 0.0828, 0.7134, 0.7887], ["O", 0.6356, 0.149, 0.8844], ["Nd", 0.601, 0.1421, 0.633], ["O", 0.8818, 0.3487, 0.6959], ["Nd", 0.2045, 0.5871, 0.8247], ["Nd", 0.1607, 0.0588, 0.8888], ["O", 0.6288, 0.6149, 0.9821], ["O", 0.7818, 0.4351, 0.9627], ["O", 0.158, 0.2666, 0.8635], ["O", 0.2844, 0.9562, 0.9545], ["O", 0.8528, 0.6105, 0.6455], ["O", 0.6398, 0.9449, 0.5052], ["O", 0.582, 0.8756, 0.8705], ["Nd", 0.5559, 0.6618, 0.8852], ["O", 0.9702, 0.4874, 0.4618], ["O", 0.592, 0.9318, 0.6331], ["O", 0.2629, 0.2602, 0.6461]]}, "definitions": "The barrier for holes is the channel's valence edge less the insulator's, and that for electrons is the insulator's conduction edge less the channel's. By our own rule, the glass's valence edge passes over one filled level for every 20 anions, which in oxides usually puts it 0.2 to 0.7 eV under the highest, and with nitrogen can put it further. Its conduction edge passes over up to as many empty levels that are spread over fewer than ten atoms.", "run_times": ["r²SCAN and HSE06 on the channel's crystal in our DFT code (8 atoms): 26 s on 16 vCPUs (Intel Xeon).", "melt, quench and vibrations of the glass with PET-MAD, 6 runs (95 atoms): 1,860 to 2,078 s each on 4 vCPUs (AMD EPYC).", "r²SCAN relaxation of the glass in our DFT code, 6 runs (95 atoms): 143 to 691 s each on 16 vCPUs (AMD EPYC, Intel Xeon).", "levels of the glass in our DFT code, once with HSE06 and twice with dielectric-dependent PBE0, 6 runs (95 atoms): 255 to 420 s each on 16 vCPUs (AMD EPYC, Intel Xeon).", "melt and quench of the insulator on the channel with PET-MAD, 10 runs (209 atoms): 491 to 1,402 s each on 16 vCPUs (AMD EPYC, Intel Xeon).", "r²SCAN relaxation of the stack in our DFT code, 10 runs (209 atoms): 142 to 438 s each on 16 vCPUs (AMD EPYC, Intel Xeon)."]}